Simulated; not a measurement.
{"formula": "MgTiPd2Sb2", "space_group": "I-42d", "property": "spin–orbit splittings at the band edges", "method": {"name": "r²SCAN with spin–orbit coupling", "program": "dft", "known_error": "In our tests on 11 semiconductors with no atom heavier than tellurium, r²SCAN's split-off energies were typically 5% under the measured ones (in Carrier and Wei, arXiv:cond-mat/0403409), while its gaps are usually too narrow, and its spin splittings have had only one test against measurement (Sakano et al., arXiv:1205.3005)."}, "notes": ["The bands, and so the gap, were made self-consistent with spin–orbit coupling, with no atom moved.", "Coordinates of k are in the reciprocal axes of the conventional cell."], "caution": "The crystal's structure or ground state is in some doubt; see the notes after the results.", "structure": {"cell": {"a": 6.217, "c": 12.524}, "sites": [["Mg", "4a", 0, 0, 0], ["Ti", "4b", 0, 0, 0.5], ["Pd", "8d", 0.267, 0.25, 0.125], ["Sb", "8c", 0, 0, 0.2459]], "relaxed_in": "r²SCAN", "starting_structure": "a calculated one from the Open Quantum Materials Database"}, "values": {"r²SCAN_gap_without_the_coupling_eV": 0.49, "r²SCAN_gap_with_the_coupling_eV": 0.48, "valence_top_at": "Γ", "conduction_bottom_at": "near k = (0, 0, 0.67)", "valence_split_off_energy_eV": 0.12, "valence_spin_splitting_meV": 0, "valence_spin_splitting_coefficient_α_eV_Å": 0.06, "conduction_spin_splitting_meV": 0}, "ground_state": {"method": "r²SCAN", "program": "dft", "energy_above_hull_meV_per_atom": 0, "magnetic_order": "none"}, "notes_on_the_results": {"notes": ["Without the coupling, the valence edge at Γ has three levels within 136 meV. With it, the second pair of levels there lies 116 meV lower than the first, and the third 210 meV lower. That fits one threefold level which the crystal field has split, with a split-off energy of 119 meV, though the levels' orbitals weren't examined.", "Without the coupling, the conduction edge isn't a threefold level that lies clear of the other bands, so it gets no split-off energy.", "Spins at the valence edge: the band's two branches lie within 1 meV of each other. Near Γ they part by 2αk, with a linear coefficient α of 0.06 eV Å across [0 0 1] and next to nothing along it. The spins turn the opposite way to k as k goes round the point, in Dresselhaus's pattern. Their component along any one axis makes up at most 50% of their squared length, with each direction of k weighted by its splitting squared. Rashba's pattern makes up 0% of the spins' squared length, with the same weights.", "Spins at the conduction edge: the band's two branches lie within 1 meV of each other. The edge lies 0.167 Å⁻¹ from the zone-boundary point k = (0, 0, 1), where time reversal makes them meet, and 22 meV lower than the band there. That is more than the splitting, so the edge has been moved by something else, and no linear coefficient describes it.", "The remaining notes are on the crystal's structure and ground state.", "Without spin–orbit coupling, a narrow gap in r²SCAN of a compound of Sb, Te, Hg or Tl can be too wide as well as too narrow."]}, "run_times": {"this_property": ["r²SCAN+SOC single point with band energies (12 atoms, 75 k-points, with a search for the band edges over many further k-points): 41 s on 16 vCPUs (AMD EPYC)."]}}